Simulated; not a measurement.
{"formula": "Cu3NbO4", "space_group": "I-42m", "property": "surface energy and work function", "of": {"face": "(1 0 1)", "termination": "half a plane of Cu, with O at 0.61 Å beneath it as cut"}, "method": {"name": "r²SCAN on a slab", "program": "dft", "known_error": "In our r²SCAN tests, work functions were 0.2 eV too low on average and up to 0.7 (37 faces of 16 crystals), and five elements' mean surface energies within 21% of measurement; compounds' are untested."}, "notes": ["The surface stress is rough: in our test on one face of a metal, it went from 0.8 to 1.9 N/m with the mesh and the thickness.", "The cut leaves half of one plane on each side, and a face that ends in a whole plane can have very different values.", "The cut breaks 16.8 Cu–O (2.04 to 2.05 Å) bonds per nm², for the two new faces together.", "The slab is bare and stoichiometric. A learned potential (PET-OMat) chose its cut and starting positions, from which r²SCAN relaxed it, with its middle held. A reconstruction may have been missed, and no other thickness was tried.", "The remaining notes are on the crystal's structure and ground state.", "r²SCAN binds monovalent Cu in oxides too weakly against divalent Cu and the metal, by about 0.1 eV for each Cu atom in our test against measurement. So it makes Cu₂O unstable against CuO and Cu, though the real one is stable.", "r²SCAN puts Cu's and Ag's filled d levels too high, so such a compound's gap is typically 0.8 to 1.5 eV too narrow, and can close."], "caution": "Some of these results are doubtful; see the notes after them.", "structure": {"cell": {"a": 4.65, "c": 9.142}, "sites": [["Cu", "2a", 0, 0, 0], ["Cu", "4d", 0, 0.5, 0.25], ["Nb", "2b", 0, 0, 0.5], ["O", "8i", 0.2347, 0.2347, 0.3816]], "relaxed_in": "r²SCAN", "starting_structure": "a calculated one from the Open Quantum Materials Database", "slab": {"atoms": 48, "thickness_A": 12.4, "surface_cell": {"a": 4.65, "b": 10.26, "gamma": 90.0}}}, "values": {"surface_energy_J_per_m2": null, "work_function_eV": null, "tensile_surface_stress_averaged_over_directions_N_per_m": -0.7, "outer_atoms_move_out_from_slab_middle_A": {"Cu": -0.77}}, "ground_state": {"method": "r²SCAN", "program": "dft", "energy_above_hull_meV_per_atom": 206, "magnetic_order": "none"}, "notes_on_the_results": {"notes": ["Relaxed in a learned potential, the crystal would itself distort in this face's cell. That may have lowered the surface energy by up to 0.17 J/m², so it isn't given as a value. The slab's free planes may have distorted too, so its other values are less sure.", "The crystal has next to no gap, but the slab has one of 0.63 eV, and its Fermi level is taken at the middle of that. So its levels are unreliable, and aren't given as values.", "The atoms of so soft a crystal can stay where the learned potential left them, with forces under the limit, so the outer atoms' moves are unsure.", "Another cut of this face, which the learned potential puts about as low or lower, wasn't calculated to the end or failed a check."]}, "run_times": {"this_property": ["The learned potential PET-OMat, first guess at the structure, which DFT may not use (8 atoms): 10 s on 4 vCPUs (AMD EPYC).", "The learned potential PET-OMat, screening and relaxations of candidate slabs, 3 runs (at most 112 atoms): from 2.2 min (1 face) to 6.5 min (13 faces) on 16 vCPUs, summing to 11 min.", "r²SCAN relaxation in a fixed cell (32 atoms, 49 k-points, cell with vacuum, 7 steps): 8.2 min on 4 vCPUs (Intel Xeon Platinum 8488C).", "r²SCAN single point, 3 runs: from 29 s (8 atoms, 2,000 k-points) to 6.1 min (32 atoms, 100 k-points, cell with vacuum) on 4 vCPUs (Intel Xeon), summing to 8.9 min.", "r²SCAN single point (16 atoms, 1,120 k-points): 6 s on one H100 GPU.", "r²SCAN single point with band energies (32 atoms, 100 k-points, bands at 38 k-points, cell with vacuum): 8.9 min on 4 vCPUs (Intel Xeon 6975P-C).", "r²SCAN relaxation in a fixed cell, 3 runs (cell with vacuum): from 67 s (32 atoms, 42 k-points, 7 steps) to 1.9 min (48 atoms, 35 k-points, 6 steps) on 16 vCPUs (AMD EPYC), summing to 4.6 min.", "r²SCAN single point, 4 runs: from 54 s (16 atoms, 1,152 k-points) to 2.0 min (48 atoms, 70 k-points, cell with vacuum) on 16 vCPUs (AMD EPYC), summing to 5.8 min.", "r²SCAN single point with band energies, 3 runs (cell with vacuum): from 88 s (32 atoms, 90 k-points, bands at 22 k-points) to 3.2 min (48 atoms, 70 k-points, bands at 29 k-points) on 16 vCPUs, summing to 6.8 min.", "Together these used 9.4 vCPU-hours and 6 s of an H100.", "These runs were for 4 cuts of its faces together."]}}